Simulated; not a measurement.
{"formula": "Ta6NbRu5", "space_group": "Immm", "property": "relaxed structure and formation energy", "method": {"name": "r²SCAN", "program": "our DFT code", "known_error": "On alloys and other crystals with few anions or none in our tests, it missed measured formation enthalpies by 0.05 eV per atom and volumes by 1.5% on average. Its competing phases and elements may have used any of our builds. Put on one zero, their energies agreed within 0.13 meV per atom in nine of ten, but about one magnetic run in fifty ended in another state."}, "notes": ["A learned potential took the relaxation's first steps, and DFT finished it. No distortion of lower symmetry was looked for, except any that an order of spins or orbitals brings, so the crystal may be unstable against one.", "The values with spin–orbit coupling rest on a further run, with no atom moved. All the others leave it out. In our tests on six compounds, our DFT code and VASP differed by 0.01 eV per atom on average in the coupling's effect on the formation energy.", "The hull is built from a list of measured and predicted phases of these elements, in the same method. Most of those were relaxed by a learned potential and then loosely by DFT, which in a few left the potential's cell as it was.", "In our tests the cohesive energies of 22 transition metals missed by 0.4 eV per atom on average, and a compound carries its elements' errors in proportion.", "The states at the Fermi level are averaged over about 0.1 eV.", "A label such as Ta1 counts that element's sites, in the structure's order.", "The formation energy is relative to bcc Ta, bcc Nb and hcp Ru.", "Our list of phases has no other structure of this formula, so none was compared."], "structure": {"cell": {"a": 4.44, "b": 6.455, "c": 13.372}, "sites": [["Ta", "4g", 0, 0.2489, 0], ["Ta", "8l", 0, 0.2521, 0.3338], ["Nb", "2b", 0, 0.5, 0.5], ["Ru", "2c", 0.5, 0.5, 0], ["Ru", "4i", 0, 0, 0.1733], ["Ru", "4j", 0.5, 0, 0.3357]], "relaxed_in": "r²SCAN", "before_relaxation": {"source": "a calculated one from the Alexandria database", "space_group": "Immm", "cell": {"a": 4.455, "b": 6.527, "c": 13.439}, "sites": [["Ta", "4g", 0, 0.2494, 0], ["Ta", "8l", 0, 0.251, 0.3333], ["Nb", "2b", 0, 0.5, 0.5], ["Ru", "2c", 0.5, 0.5, 0], ["Ru", "4i", 0, 0, 0.1727], ["Ru", "4j", 0.5, 0, 0.3355]]}}, "values": {"formation_energy_eV_per_atom": -0.372, "energy_above_hull_meV_per_atom": 25, "cohesive_energy_eV_per_atom": 7.51, "band_gap_eV": 0.0, "states_at_fermi_level_per_eV_per_atom": 0.69, "unenhanced_sommerfeld_coefficient_mJ_per_K2_per_mol_of_atoms": 1.63, "density_g_per_cm3": 14.59, "volume_Å3_per_atom": 15.97, "magnetic_order": "none", "formation_energy_with_spin_orbit_eV_per_atom": -0.382, "band_gap_with_spin_orbit_eV": 0.0, "states_at_fermi_level_with_spin_orbit_per_eV_per_atom": 0.69, "dimensions_of_bonding": 3, "is_polar": false, "nearest_neighbours_Å": {"Ta–Ru": 2.69, "Ta–Nb": 2.74}, "neighbours": {"Ta1": "6 Ru (2 at 2.73, 2 at 2.75 and 2 at 2.82 Å), 2 Nb at 2.74 Å and 6 Ta (4 at 3.14, 1 at 3.21 and 1 at 3.24 Å)", "Ta2": "7 Ru at 2.69 to 2.77 Å, 1 Nb at 2.74 Å and 6 Ta at 3.14 to 3.25 Å", "Nb": "8 Ta at 2.74 Å and 6 Ru (4 at 3.21 and 2 at 3.23 Å)", "Ru1": "8 Ta at 2.75 Å, 4 Ru at 3.12 Å and 2 Nb at 3.23 Å", "Ru2": "8 Ta (2 at 2.69, 4 at 2.74 and 2 at 2.82 Å), 4 Ru (2 at 3.11 and 2 at 3.23 Å) and 2 Nb at 3.21 Å", "Ru3": "8 Ta (2 at 2.73, 4 at 2.75 and 2 at 2.77 Å) and 6 Ru (2 at 3.11, 2 at 3.12 and 2 at 3.23 Å)"}, "lowest_mixture_of_other_formulas": [{"formula": "TaRu", "space_group": "P2/m", "share_of_atoms": 0.5, "formation_energy_eV_per_atom": -0.429, "structure_is_from": "our own calculations"}, {"formula": "Ta3NbRu2", "space_group": "Cmmm", "share_of_atoms": 0.5, "formation_energy_eV_per_atom": -0.365, "structure_is_from": "Alexandria"}], "energy_above_that_mixture_meV_per_atom": 25}, "notes_on_the_results": {"notes": ["The relaxed crystal is itself among the listed phases, one from Alexandria.", "No lower state came from starting with parallel or opposed spins. The first, coarse run had moments, which died in the relaxation."]}, "run_times": {"relaxation_and_ground_state": ["The learned potential PET-MAD, first guess at the structure, which DFT may not use (12 atoms): 11 s on 4 vCPUs (AMD EPYC).", "Our DFT code, r²SCAN single point, 9 runs (12 atoms): from 15 s (160 k-points, light settings) to 50 s (160 k-points, spin-polarised, light settings) on 4 vCPUs (AMD EPYC), summing to 4.5 min.", "Our DFT code, r²SCAN single point, 3 runs: from 10 s (12 atoms, 480 k-points) to 40 s (24 atoms, 120 k-points, spin-polarised, light settings) on 16 vCPUs (AMD EPYC), summing to 75 s.", "Our DFT code, r²SCAN relaxation, 3 runs (12 atoms): from 21 s (480 k-points, 6 steps) to 41 s (192 k-points, spin-polarised, 8 steps) on 16 vCPUs (AMD EPYC), summing to 93 s.", "Our DFT code, r²SCAN single point with band energies (12 atoms, 243 k-points, bands at 193 k-points): 14 s on 16 vCPUs (AMD EPYC).", "Our DFT code, r²SCAN single point with density of states (12 atoms, 135 k-points, 1,080-point k-mesh for the density of states): 13 s on 16 vCPUs (AMD EPYC).", "Our DFT code, r²SCAN+SOC single point with density of states (12 atoms, 135 k-points, 1,080-point k-mesh for the density of states): 38 s on 16 vCPUs (AMD EPYC).", "Together these used 81 vCPU-minutes."]}}